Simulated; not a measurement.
{"formula": "SrRhBi3", "space_group": "Pmn2_1", "property": "orbital make-up of the electronic states", "method": {"name": "r²SCAN+rVV10, with Löwdin's projections of the states", "program": "our DFT code", "known_error": "In our tests on 61 crystals, our DFT code and VASP agreed within 0.05 eV on a centre and 1 point on a share nine times in ten, but another choice of orbitals often changes a share by 10 to 60% of itself, and typically moves a centre by 0.1 eV, or by 0.3 for an early metal's d and 0.7 for a metal's p."}, "notes": ["Our DFT code projects the states on free atoms' orbitals, made orthogonal by Löwdin's method, and our own script averages over energy, so counts and shares are approximate.", "A shell's centre is the mean energy of the middle 80% of its filled states, over all its element's atoms, and its marks are the means around their 10% and 90% points. Its count includes its share of the bonds, so a formally empty shell has one too.", "Energies are from the Fermi level, and states are counted down to −12 eV, or −17 for Bi 6s and Bi 6p. A shell may have gaps between its marks, so its centre is a mean and needn't be a level. Weight in a distant band can pull a mark far out, and the centre too.", "Densities of states are of both spins, and are converged to about 5%, except beside narrow peaks and in dips. Those at the Fermi level are averaged over about 0.1 eV, so beside a steep edge they take in its tail.", "The rest of the states lies in shells that aren't named, such as most elements' outer s, or in no orbital, as between the atoms. Most metals' empty p shells aren't projected on, so their neighbours' counts and shares take in part of that weight.", "The empty d shell of Sr is projected on for the shares, and not for the counts.", "The d shell of Sr is wide enough to take in part of the neighbours' states, so its weight at the Fermi level can be too high.", "These states are calculated without spin–orbit coupling, which would split Bi 6p."], "structure": {"cell": {"a": 7.043, "b": 6.314, "c": 6.438}, "sites": [["Sr", "2a", 0, 0.1461, 0], ["Rh", "2a", 0, 0.5962, 0.2483], ["Bi", "2a", 0, 0.8891, 0.545], ["Bi", "4b", 0.2461, 0.3318, 0.4445]], "relaxed_in": "r²SCAN+rVV10", "starting_structure": "a calculated one from the Alexandria database"}, "values": {"filled_shells": {"Rh 4d": {"electrons_per_atom": 8.5, "centre_eV": -2.55, "lower_mark_eV": -4.1, "upper_mark_eV": -1.0}, "Bi 6s": {"electrons_per_atom": 1.8, "centre_eV": -11.19, "lower_mark_eV": -12.4, "upper_mark_eV": -7.2}, "Bi 6p": {"electrons_per_atom": 3.4, "centre_eV": -2.97, "lower_mark_eV": -5.3, "upper_mark_eV": -0.8}}, "states_at_the_fermi_level_per_eV_per_atom": 0.54, "mean_states_per_eV_per_atom_in_ranges_from_the_fermi_level": {"−1.5 to 0 eV": 0.53, "−0.3 to 0 eV": 0.53, "0 to 0.3 eV": 0.56, "0 to 1.5 eV": 0.49}, "shares_at_the_fermi_level_percent": {"Bi 6p": 54, "Rh 4d": 22, "Sr 4d": 9, "Bi 6s": 7, "the rest": 7}, "states_at_the_fermi_level_per_eV_per_atom_of_its_element": {"Sr 4d": 0.25, "Rh 4d": 0.6, "Bi 6s": 0.067, "Bi 6p": 0.49}}, "ground_state": {"method": "r²SCAN+rVV10", "program": "our DFT code", "energy_above_hull_meV_per_atom": 85, "magnetic_order": "none"}, "notes_on_the_results": {"notes": ["Within 1.5 eV of the Fermi level the density of states, per eV and atom and averaged over about 0.1 eV, is highest (0.78) at −1.10 eV. Within 1.5 eV of the Fermi level it is lowest (0.33) at +0.65 eV."]}, "run_times": {"this_property": ["Our DFT code, r²SCAN+rVV10 single point with density of states, 2 runs (10 atoms, 180 k-points, 1,100-point k-mesh for the density of states): 54 s to 2.4 min each on 16 vCPUs.", "Of these, the runs added for the analysis of the shells (methods run: r²SCAN+rVV10) used 14 vCPU-minutes.", "Of these, the runs added for the analysis of the Fermi level (methods run: r²SCAN+rVV10) used 39 vCPU-minutes.", "A calculation may also rest on runs that weren't added for it."]}}